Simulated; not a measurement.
{"series": "Loss of L from WOCl4L as a neutral molecule, in the gas", "what_changes": "the ligand L", "about": "These values are gathered from the members' own records, and the series may have further members that aren't given here. A pair of members is compared in the methods that have both. The methods disagree on it if two put it in opposite orders, each by more than any stated margin, and it's otherwise too close to tell if one is within that margin. Signs are counted likewise. A percentage is null where the mean size is within the margin. Agreement between methods doesn't show that they're right.", "quantities": [{"quantity": "the reaction's enthalpy at 298 K, in kJ/mol", "methods_and_checks": ["Single points, in Gaussian bases, on PBE0-D3(BJ) structures, with shared vibrational and spin–orbit terms. CCSD(T) is in a triple-zeta basis, with MP2's correction to quadruple zeta. A member may never have been made. The check that follows covers only the members that are marked as within it. On 25 measured binding enthalpies of neutral ligands (mostly CO on transition metals, and amines and ethers on group 13), ωB97M-V is off by a mean of 13 kJ/mol (12%), and misses the marks that were set beforehand."], "members": [{"member": "WOCl4(C2H4) (L = C2H4, ethylene)", "note": "It's within the check. In the lowest form found, C2H4 is only loosely held, over 1.3 times the sum of the covalent radii from the centre.", "ωB97M-V": 25.9, "PBE0-D3(BJ)": 25.3, "r²SCAN-D4": 22.6, "ωB97M(2)": 27.5, "CCSD(T)": 24.6}, {"member": "WOCl4(CO) (L = CO, carbonyl)", "note": "It's within the check.", "ωB97M-V": 24.2, "PBE0-D3(BJ)": 28.3, "r²SCAN-D4": 27.6, "ωB97M(2)": 29.4, "CCSD(T)": 24.7}, {"member": "WOCl4(PH3) (L = PH3, phosphine)", "note": "It's within the check.", "ωB97M-V": 40.6, "PBE0-D3(BJ)": 46.3, "r²SCAN-D4": 38.5, "ωB97M(2)": 46.8, "CCSD(T)": 43.4}, {"member": "WOCl4(PMe3) (L = PMe3, trimethylphosphine)", "note": "It's within the check.", "ωB97M-V": 99.3, "PBE0-D3(BJ)": 107.0, "r²SCAN-D4": 96.8, "ωB97M(2)": 108.8, "CCSD(T)": 105.2}, {"member": "WOCl4(AsH3) (L = AsH3, arsine)", "note": "It's within the check.", "ωB97M-V": 31.1, "PBE0-D3(BJ)": 34.7, "r²SCAN-D4": 26.2, "ωB97M(2)": 38.2, "CCSD(T)": 33.3}, {"member": "WOCl4(NH3) (L = NH3, ammine)", "note": "It's within the check.", "ωB97M-V": 94.5, "PBE0-D3(BJ)": 90.9, "r²SCAN-D4": 88.8, "ωB97M(2)": 98.0, "CCSD(T)": 95.6}, {"member": "WOCl4(NH2Me) (L = NH2Me, methylamine)", "note": "It's within the check.", "ωB97M-V": 105.8, "PBE0-D3(BJ)": 100.8, "r²SCAN-D4": 98.5, "ωB97M(2)": 111.2, "CCSD(T)": 109.1}, {"member": "WOCl4(NHMe2) (L = NHMe2, dimethylamine)", "note": "It's within the check.", "ωB97M-V": 103.9, "PBE0-D3(BJ)": 96.7, "r²SCAN-D4": 93.8, "ωB97M(2)": 111.3, "CCSD(T)": 109.6}, {"member": "WOCl4(py) (L = py, pyridine)", "note": "It's within the check.", "ωB97M-V": 98.7, "PBE0-D3(BJ)": 93.6, "r²SCAN-D4": 91.0, "ωB97M(2)": 107.1, "CCSD(T)": 104.2}, {"member": "WOCl4(NCMe) (L = NCMe, acetonitrile)", "note": "It's within the check. ", "ωB97M-V": 62.4, "PBE0-D3(BJ)": 60.1, "r²SCAN-D4": 60.0, "ωB97M(2)": 67.6, "CCSD(T)": 64.3}, {"member": "WOCl4(OH2) (L = OH2, aqua)", "note": "It's within the check.", "ωB97M-V": 60.6, "PBE0-D3(BJ)": 53.7, "r²SCAN-D4": 57.4, "ωB97M(2)": 61.7, "CCSD(T)": 58.6}, {"member": "WOCl4(OMe2) (L = OMe2, dimethyl ether)", "note": "It's within the check.", "ωB97M-V": 70.2, "PBE0-D3(BJ)": 59.5, "r²SCAN-D4": 61.1, "ωB97M(2)": 75.0, "CCSD(T)": 73.0}, {"member": "WOCl4(thf) (L = thf, tetrahydrofuran)", "note": "It's within the check.", "ωB97M-V": 85.2, "PBE0-D3(BJ)": 75.1, "r²SCAN-D4": 76.2, "ωB97M(2)": 91.0, "CCSD(T)": 89.0}, {"member": "WOCl4(SMe2) (L = SMe2, dimethyl sulfide)", "note": "It's within the check.", "ωB97M-V": 70.7, "PBE0-D3(BJ)": 71.4, "r²SCAN-D4": 65.9, "ωB97M(2)": 76.9, "CCSD(T)": 73.1}], "agreement": {"margin": 4.0, "all methods": {"on_each_member's_sign": {"agree": 14, "disagree": 0}, "on_each_pair's_order": {"agree": 77, "disagree": 2, "too_close_to_tell": 12}}, "PBE0-D3(BJ) against ωB97M-V": {"on_each_member's_sign": {"agree": 14, "disagree": 0}, "on_each_pair's_order": {"agree": 80, "disagree": 2, "too_close_to_tell": 9}, "mean_difference": -2.12, "mean_absolute_difference_as_percent_of_the_mean_size": 7.5, "mean_absolute_difference_in_changes_between_members_as_percent_of_their_mean_size": 19.9}, "r²SCAN-D4 against ωB97M-V": {"on_each_member's_sign": {"agree": 14, "disagree": 0}, "on_each_pair's_order": {"agree": 78, "disagree": 0, "too_close_to_tell": 13}, "mean_difference": -4.91, "mean_absolute_difference_as_percent_of_the_mean_size": 7.8, "mean_absolute_difference_in_changes_between_members_as_percent_of_their_mean_size": 11.8}, "ωB97M(2) against ωB97M-V": {"on_each_member's_sign": {"agree": 14, "disagree": 0}, "on_each_pair's_order": {"agree": 84, "disagree": 0, "too_close_to_tell": 7}, "mean_difference": 5.53, "mean_absolute_difference_as_percent_of_the_mean_size": 8.0, "mean_absolute_difference_in_changes_between_members_as_percent_of_their_mean_size": 7.7}, "CCSD(T) against ωB97M-V": {"on_each_member's_sign": {"agree": 14, "disagree": 0}, "on_each_pair's_order": {"agree": 85, "disagree": 0, "too_close_to_tell": 6}, "mean_difference": 2.47, "mean_absolute_difference_as_percent_of_the_mean_size": 4.2, "mean_absolute_difference_in_changes_between_members_as_percent_of_their_mean_size": 8.0}}}, {"quantity": "the length of the bond that breaks, in Å", "methods_and_checks": ["Relaxed in PBE0-D3(BJ), in the DFT code. On 33 measured gas-phase bond lengths, PBE0-D3(BJ) is off by a mean of 0.009 Å (0.5%), and passes the marks that were set beforehand."], "members": [{"member": "WOCl4(CO) (L = CO, carbonyl)", "PBE0-D3(BJ)": 2.568}, {"member": "WOCl4(PH3) (L = PH3, phosphine)", "PBE0-D3(BJ)": 2.862}, {"member": "WOCl4(PMe3) (L = PMe3, trimethylphosphine)", "PBE0-D3(BJ)": 2.594}, {"member": "WOCl4(AsH3) (L = AsH3, arsine)", "PBE0-D3(BJ)": 3.007}, {"member": "WOCl4(NH3) (L = NH3, ammine)", "PBE0-D3(BJ)": 2.413}, {"member": "WOCl4(NH2Me) (L = NH2Me, methylamine)", "PBE0-D3(BJ)": 2.428}, {"member": "WOCl4(NHMe2) (L = NHMe2, dimethylamine)", "PBE0-D3(BJ)": 2.492}, {"member": "WOCl4(py) (L = py, pyridine)", "PBE0-D3(BJ)": 2.463}, {"member": "WOCl4(NCMe) (L = NCMe, acetonitrile)", "PBE0-D3(BJ)": 2.398}, {"member": "WOCl4(OH2) (L = OH2, aqua)", "PBE0-D3(BJ)": 2.42}, {"member": "WOCl4(OMe2) (L = OMe2, dimethyl ether)", "PBE0-D3(BJ)": 2.441}, {"member": "WOCl4(thf) (L = thf, tetrahydrofuran)", "PBE0-D3(BJ)": 2.365}, {"member": "WOCl4(SMe2) (L = SMe2, dimethyl sulfide)", "PBE0-D3(BJ)": 2.885}]}]}